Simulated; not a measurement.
{"material": "ZrIr₃ on AlGaN₂(0001)", "family": "contacts to nitride semiconductors", "design": {"semiconductor": "AlGaN2", "face": "(0001)", "contact": "ZrIr3"}, "name": "ZrIr₃ on AlGaN₂(0001)", "semiconductor": "AlGaN2", "semiconductor_face": "(0001)", "contact": "ZrIr3", "contact_structure": "relaxed from COD 1523584", "contact_space_group": "Pm-3m", "spin": "none, so any magnetic order is left out", "terminating_element": null, "segregated_element": null, "method": "Periodic cells of alternating semiconductor and contact, each with two interfaces and its own orientation of the contact, which takes the strain. The learned potential PET-MAD chose each cell's endings and arrangement. Our DFT code then relaxed all but the semiconductor's middle in r²SCAN (PAW, 480 eV). A barrier joins r²SCAN's Fermi level to the bulk's HSE06 band edges through the electrostatic potential in that middle, with spin–orbit coupling in the valence edge. It is the named face's, and the interface energy is the mean of that face's and the opposite one's. The interface energy is against the bulk semiconductor and the strained contact, whose strain energy is the learned potential's, at the chemical potentials given, which are in the middle of any range that is left free, and against the pure element for any added atoms. That with no reservoir has each cell at the potentials that favour it least, of those that the two crystals allow with the difference between the two mixed elements held as given. A relaxation has settled once its forces are under 0.12 eV/Å and the next step promises under 0.03 eV, or once they are under 0.35 eV/Å and two steps have gained under 0.03 eV.", "check_against_measurements": {"summary": "This method failed its comparison with measurements on such contacts. Against published electron barriers of 13 contacts on GaN and AlN, it was 1.16 eV off (root mean square), though studies of n-type and p-type layers differ by more than that among themselves. Within one study, the difference between two contacts was 1.00 eV off, which is worse than the 0.42 eV of predicting none. AlGaN₂, BN, most compounds and interface energies are unchecked. That comparison came before the search was made to favour stoichiometric faces, and a rerun of most of its cases was still worse than predicting none. The calculated gaps of GaN and AlN are 3.15 and 5.61 eV, against a measured 3.43 (Liu et al., MRS Proceedings) and 6.02 (Physical Review B 82, 075208, 2010). So these values are this method's, and aren't known to be a real contact's.", "properties": {}}, "notes": ["with one cell, the barrier is that of the arrangement found, and another search could give a different one", "across this face the ordered alloy is a stack of pure planes, and each face is tried with only three of its four endings, so which parent compound's layer the contact meets, and a surplus of up to a plane, needn't be a preference", "on this polar face the barrier is rough, as the potential's slope in the semiconductor's middle is followed in a straight line to the face", "every interface is clean and at 0 K; the search lets the outer 3 to 4 Å of each crystal mix, which for a reactive metal can take up most or all of the contact, as that may be only 11 Å thick", "the search is short and can miss the lowest arrangement, and the barriers have no image lowering or band bending", "the k-mesh is shifted to leave out the zone's centre, so states at a band's very edge aren't sampled; a negative barrier means that the Fermi level lies in the band, and its size is rough", "VASP supplied the band edges' small steps from the k-mesh to the true extrema, and the spin–orbit shift", "the two mixed elements' chemical potentials differ as the energies of formation of AlN and GaN do, or as nearly as the contact allows", "in choosing the cells, any more or less N than a stoichiometric face has was priced at whichever end of the semiconductor's range of chemical potentials favours it least", "AlGaN₂ is an ordered crystal, which stands for the alloy with equal parts", "the search could add or remove outer atoms, so the element that meets the contact needn't be the one that usually ends this face"], "electron_barrier_eV": 2.33, "hole_barrier_eV": 1.86, "hse06_band_gap_eV": 4.18, "interface_energy_J_per_m2": 1.53, "interface_energy_with_no_reservoir_J_per_m2": 1.93, "values_are": "means over the cells", "cells_without_a_result": 0, "barrier_standard_error_eV": 0.27, "barrier_standard_error_is": "from the 0.27 eV by which such a contact's cells usually scatter", "chemical_potentials_against_the_elements_eV": {"Al": -2.6, "Ga": -0.65, "N": -0.65, "Zr": -1.61, "Ir": -0.54}, "cells": [{"contact_face": "(111)", "contact_strains_percent": [-2.6, -2.6], "area_angstrom2": 25.7, "formula": "Al12Ga14Ir18N24Zr6", "electron_barrier_eV": 2.33, "hole_barrier_eV": 1.86, "interface_energy_J_per_m2": 1.53, "rough_electron_barrier_at_the_opposite_face_eV": 2.94, "k_mesh": [6, 6, 1], "largest_force_eV_per_angstrom": 0.084, "relaxation_settled": true, "thickest_mixed_layer_angstrom": 0.0, "contact_atoms": 24, "contact_atoms_over_3.6_angstrom_from_the_semiconductors": 17, "structure_from_the_learned_potential": {"lattice_angstrom": [[0.0, 5.448, 0.0], [-4.718, -2.724, 0.0], [-0.004, -1.812, 36.179]], "species": ["Zr", "Ir", "Ir", "Ir", "Ir", "Ir", "Ir", "Zr", "Ga", "Ga", "N", "N", "N", "Al", "Al", "Al", "N", "N", "N", "Ga", "Ga", "Ga", "N", "N", "N", "Al", "Al", "Al", "N", "N", "N", "Ga", "Ga", "Ga", "N", "N", "N", "Al", "Al", "Al", "N", "N", "N", "Ga", "Ga", "Ga", "N", "N", "N", "Al", "Al", "Al", "N", "N", "N", "Ga", "Ga", "Ga", "Zr", "Ir", "Ir", "Ir", "Ir", "Ir", "Ir", "Zr", "Zr", "Ir", "Ir", "Ir", "Zr", "Ir", "Ir", "Ir"], "cartesian_positions_angstrom": [[-1.577, -0.911, -14.01], [-3.924, 3.154, -13.936], [-1.597, 1.811, -13.936], [-3.926, 0.468, -13.936], [-3.158, -0.912, -11.672], [-0.785, 0.459, -11.673], [-0.785, 3.166, -11.671], [-3.148, 1.813, -11.467], [-1.577, 4.537, -9.762], [-0.005, 1.809, -9.756], [0.0, 1.815, -7.871], [-1.572, 4.538, -7.872], [-3.146, 1.815, -7.899], [-3.142, 0.056, -7.319], [-1.624, 2.696, -7.318], [-4.67, 2.691, -7.318], [-3.147, -0.005, -5.424], [-0.006, 0.003, -5.424], [-1.569, 2.727, -5.423], [-4.719, -0.908, -4.759], [-1.574, 4.54, -4.759], [-3.146, 1.816, -4.768], [-4.718, -0.908, -2.798], [-1.573, 4.54, -2.798], [-3.145, 1.816, -2.798], [-3.145, 0.0, -2.226], [0.0, 0.0, -2.226], [-1.573, 2.724, -2.226], [-3.145, 0.0, -0.334], [0.0, 0.0, -0.334], [-1.573, 2.724, -0.334], [-4.718, -0.908, 0.334], [-1.573, 4.54, 0.334], [-3.145, 1.816, 0.334], [-4.718, -0.908, 2.3], [-1.573, 4.54, 2.3], [-3.145, 1.816, 2.3], [-3.145, 0.0, 2.872], [0.0, 0.0, 2.872], [-1.573, 2.724, 2.872], [-3.147, 0.001, 4.771], [-0.001, 0.001, 4.757], [-1.574, 2.725, 4.775], [-4.717, -0.917, 5.429], [-1.566, 4.548, 5.429], [-3.156, 1.82, 5.429], [-4.714, -0.926, 7.395], [-1.558, -0.894, 7.395], [-3.164, 1.823, 7.395], [-1.573, 2.725, 7.915], [-3.146, 0.001, 7.939], [-4.718, -2.723, 8.027], [-1.574, 2.725, 9.772], [-3.147, 0.002, 9.814], [-0.002, 0.001, 10.026], [-1.644, 4.487, 10.551], [-0.014, 1.904, 10.551], [-3.064, 1.785, 10.552], [-0.006, -0.004, 12.928], [-2.382, 1.382, 13.019], [-2.336, 4.082, 13.02], [-0.022, 2.691, 13.022], [-3.948, -1.37, 15.28], [-3.938, 1.367, 15.281], [-1.568, -0.009, 15.282], [-1.582, 2.722, 15.321], [-3.153, -0.001, 17.586], [-0.786, 4.084, 17.609], [-0.796, 1.352, 17.61], [-3.155, 2.727, 17.61], [-0.008, 0.0, 19.933], [-2.369, 1.356, 19.898], [-2.37, 4.089, 19.899], [-4.718, -0.001, 19.899]]}, "structure_relaxed_in_r2scan": {"lattice_angstrom": [[0.0, 5.448, 0.0], [-4.718, -2.724, 0.0], [0.007, -1.795, 36.177]], "species": ["Zr", "Ir", "Ir", "Ir", "Ir", "Ir", "Ir", "Zr", "Ga", "Ga", "N", "N", "N", "Al", "Al", "Al", "N", "N", "N", "Ga", "Ga", "Ga", "N", "N", "N", "Al", "Al", "Al", "N", "N", "N", "Ga", "Ga", "Ga", "N", "N", "N", "Al", "Al", "Al", "N", "N", "N", "Ga", "Ga", "Ga", "N", "N", "N", "Al", "Al", "Al", "N", "N", "N", "Ga", "Ga", "Ga", "Zr", "Ir", "Ir", "Ir", "Ir", "Ir", "Ir", "Zr", "Zr", "Ir", "Ir", "Ir", "Zr", "Ir", "Ir", "Ir"], "cartesian_positions_angstrom": [[-1.58, -0.921, -13.98], [-3.931, 3.154, -13.936], [-1.591, 1.802, -13.943], [-3.926, 0.464, -13.95], [-3.164, -0.91, -11.664], [-0.779, 0.468, -11.669], [-0.782, 3.161, -11.665], [-3.147, 1.813, -11.524], [-1.572, 4.543, -9.762], [-0.001, 1.814, -9.729], [-0.0, 1.817, -7.857], [-1.573, 4.54, -7.878], [-3.145, 1.817, -7.89], [-3.142, 0.061, -7.318], [-1.627, 2.698, -7.318], [-4.668, 2.691, -7.318], [-3.144, -0.005, -5.419], [-0.006, 0.002, -5.419], [-1.569, 2.728, -5.419], [-4.718, -0.908, -4.763], [-1.573, 4.54, -4.76], [-3.146, 1.816, -4.768], [-4.718, -0.908, -2.798], [-1.573, 4.54, -2.798], [-3.145, 1.816, -2.798], [-3.145, 0.0, -2.226], [0.0, 0.0, -2.226], [-1.573, 2.724, -2.226], [-3.145, 0.0, -0.334], [0.0, 0.0, -0.334], [-1.573, 2.724, -0.334], [-4.718, -0.908, 0.334], [-1.573, 4.54, 0.334], [-3.145, 1.816, 0.334], [-4.718, -0.908, 2.3], [-1.573, 4.54, 2.3], [-3.145, 1.816, 2.3], [-3.145, 0.0, 2.872], [0.0, 0.0, 2.872], [-1.573, 2.724, 2.872], [-3.146, -0.0, 4.77], [-0.001, -0.0, 4.758], [-1.574, 2.724, 4.774], [-4.717, -0.918, 5.428], [-1.567, 4.546, 5.428], [-3.156, 1.818, 5.427], [-4.716, -0.926, 7.39], [-1.562, -0.897, 7.39], [-3.165, 1.82, 7.39], [-1.575, 2.722, 7.923], [-3.148, -0.001, 7.945], [-4.72, -2.725, 8.023], [-1.576, 2.721, 9.779], [-3.149, -0.002, 9.821], [-0.004, -0.003, 9.995], [-1.636, 4.487, 10.555], [-0.016, 1.89, 10.563], [-3.076, 1.787, 10.563], [-0.005, -0.001, 12.972], [-2.386, 1.379, 13.013], [-2.329, 4.079, 13.003], [-0.021, 2.693, 13.006], [-3.936, -1.362, 15.287], [-3.941, 1.365, 15.282], [-1.57, -0.004, 15.286], [-1.58, 2.721, 15.305], [-3.144, 0.003, 17.604], [-0.787, 4.079, 17.598], [-0.788, 1.362, 17.595], [-3.148, 2.73, 17.594], [-0.0, 0.004, 19.92], [-2.36, 1.368, 19.915], [-2.36, 4.092, 19.916], [-4.718, 0.003, 19.913]]}}], "notes_on_the_results": {"notes": ["the search could add or remove atoms at the chemical potentials given, as if from a reservoir, and the interface energy includes what that gained; had the two crystals been their only source, with pure elements left over or the alloy's proportions shifted, the same cells would give 1.93 J/m², or less if those elements reacted in turn"]}, "run_times": ["structure search with the learned potential PET-MAD, 2 runs (74 to 129 atoms): 429 to 774 s each on 16 vCPUs (AMD EPYC).", "r²SCAN relaxation in our DFT code (74 atoms): 64 s on 16 vCPUs (AMD EPYC).", "r²SCAN single point in our DFT code (74 atoms): 215 s on 16 vCPUs (AMD EPYC)."]}